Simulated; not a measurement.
{"property": "capture of carriers at a defect's level", "host": "β-Ga₂O₃", "formula": "Ga2O3", "space_group": "C2/m", "defect": "Ta on a site of Ga", "symbol": "Ta_Ga", "level": "(+2/+1)", "lies_on": "site 2 of Ga's 2 kinds (6 O at a mean 2.00 Å in the crystal)", "series": ["Capture at the levels of Ta_Ga in β-Ga₂O₃", "Capture at the (+2/+1) level of Ta_Ga in β-Ga₂O₃, alone and with a neighbouring defect", "Capture at the (+2/+1) level of defects on a site of Ga in β-Ga₂O₃", "Capture at the (+2/+1) level of Ta on a cation's site, in several hosts"], "method": "Every value is calculated by DFT, and not measured, in our plane-wave PAW DFT code. Each is under its method's name: the screened hybrid HSE06; DD-r²SCAN, which is r²SCAN with a share of 1/ε∞ = 0.265 of unscreened exact exchange; the middle-range hybrid HISS; or plain r²SCAN, whose gap is too narrow. The cell has 170 sites, on r²SCAN's lattice, with one mean-value k-point and smooth cutoffs centred on 510 eV (HSE06 and HISS) and 540 eV (DD-r²SCAN and r²SCAN). Each charge's start came from a search of many sites, shapes and spins in r²SCAN and HSE06. HSE06 relaxed those starts. To find two states that a downhill path joins, one charge's structure is then given the other charge and relaxed. Each method relaxed both states at those spins, and followed each along the line through the minima, with closed shells kept unpolarised. Lower electronic states were searched for at both minima's structures, and not at the other points. The points take a looser SCF tolerance than the default, which moved a test's energy by under 0.2 meV. Where the carrier leaves its orbital on the defect, the difference of the two curves is extended as a straight line. Levels have Kumagai and Oba's correction (Phys. Rev. B 89, 195205), and count from that method's own band edges. The ions beyond the cell are added, as a second vibration that a point charge displaces, to the relaxation energies, Huang–Rhys factors, light, barriers and cross-sections. Cross-sections follow Alkauskas, Yan and Van de Walle (Phys. Rev. B 90, 075202), on each method's anharmonic curves. All take HSE06's electron–phonon coupling with the bands within 26 meV of the edge, uncorrected for the cell's charge, and a point charge's Sommerfeld factor at HSE06's harmonic mean mass. That analysis is by our own code. There is no spin–orbit coupling, dispersion term, vibrational entropy or narrowing of the gap by vibrations.", "lab_check": {"result": "This kind missed most of the marks that were set before it was compared with measurements. Only its levels passed. The figures are HSE06's, mostly for Si, Ge and GaN, and no gate oxide or silicon nitride was checked.", "levels": "Passed in HSE06 and DD-r²SCAN, and missed in the other two. 55 of 57 were found, and missed by 0.13 eV on average (10% of the gap), and by up to 0.67. DD-r²SCAN's missed by 0.13, HISS's by 0.18 and r²SCAN's by 0.28. Differences within a host missed by 0.14 eV, which is 90% of their mean size, though those over 0.2 eV had the right sign in 93% of pairs. The only three in oxides (Ga₂O₃ and ZnO) were all about 0.4 eV too shallow (34 to 71% of their depth). HSE06's gaps of GaN and AlN are 8% too narrow, and the other hybrids' 5 to 16% too wide. Oxides' gaps may be further off.", "relaxation_energies": "Missed. 20 were too large by 0.17 eV on average (53% of the measured mean), as an offset and not a factor, and the other hybrids' were larger still. In GaN about 0.07 eV of that comes from how the measured ones are defined. Changes within a host were good to 28%, and those over 0.1 eV had the right sign in 96% of pairs. Ten phonon energies were 37% too low, largely as they leave out the ions beyond the cell.", "light": "Missed. All 16 energies were too low, by 0.45 eV on average (17%; DD-r²SCAN's missed by 12% and HISS's by 11%) and by up to 1.3 in ZnO, though changes over 0.2 eV within a host all had the right sign. Ten widths in GaN were within 11% on average, but their order was unreliable.", "cross_sections": "Missed badly. 30 of 44 got a value. The 16 that release under three times their relaxation energy were off by a median factor of 10, and by up to 10⁵. The other 14 were off by a median factor of about 6,000, and by up to 10¹⁰ or more, nearly all too low, as were all 7 at attractive centres.", "barriers": "Missed. The cross-sections' own had a value for only 11, which missed by 0.02 eV on average, or as much as their size. Of the 16 classical barriers on the curves, 8 were under 0.1 eV, and the rest were 0.12 to 2.3 eV. So a high barrier or a small cross-section here doesn't show that the real capture is slow."}, "known_error": "A random sample, of 69 levels of 25 defects, was repeated in HSE06 in a cell about twice as large, at one k-point. In gaps over 2 eV the levels moved by 0.3% of the gap on average, the relaxation energies by 1.5% of their mean and the barriers by 5% of theirs. In narrower gaps those were 1.3%, 7% and 27%, the last mostly in a few cases. Cross-sections typically moved under twofold, but at worst by over 10⁵ (in Ge). By the later, fuller set of those repeats, about one in nine distances between the minima, and one in seven Huang–Rhys factors, moved by 10% or more. Searching 26 crossings in all coordinates changed their barriers by about 20% of their mean, and lowered 5 by over 0.1 eV. In a small cell, VASP's HSE06 repeated 172 sums of the two relaxation energies to 0.3% of their mean in the wider gaps, and to 0.5% in the narrower. In one more it ended in another electronic state, and was 55% higher. A barrier that rests on an extended curve is rough. Searching 47 defects again, with three times the random moves, found a state that was over 0.1 eV lower at 5 of their 154 stable charges (3%), all in oxides.", "definitions": "Q is the mass-weighted distance along the straight line from the higher charge's minimum (x = 0) to the lower's (x = 1). A charge's relaxation energy is its energy at the other's structure above its own minimum. Its phonon energy is from the cell's curvature along Q about that minimum, and its Huang–Rhys factor counts the phonons in its relaxation. A barrier on the curves is the least classical energy at which the two states meet, with the carrier at its band's edge. Tunnelling or a crossing off the line can make a real activation energy far lower, and a repulsive centre's field adds to it. Marcus's is (released − λ)²/4λ, for the mean relaxation energy λ, where the two are within twofold. A capture is inverted if it releases more than the final charge's relaxation energy. Light's energies are vertical ones, between the level and that band's edge. They're given where they lie in the gap and both charges keep the carrier on the defect, and don't show that it glows. A width is at half height, for a Gaussian. It takes one vibration along the line for all those in the cell, and so is narrower than they would give wherever soft and stiff ones both take part. A cross-section is for direct capture by many phonons alone, into one final structure, and is the coefficient over √(3kT/m), with the density-of-states mass. It leaves out capture through excited or hydrogen-like states, other vibrations, Auger capture and light, so a real one can be far larger. The carrier is taken to be in its band, though many oxides trap holes by themselves. A host's atom between the sites, with an empty site beside it, has sometimes just swung aside by about 1 Å, with its bonds whole. A small v is a vacancy.", "notes_with_values_in_HSE06_unless_they_name_another_method": ["In this host HSE06 traps a hole with no defect, about 0.24 eV from its band's edge. So a defect binds one only by as much as its level is deeper than that.", "Some of these results are doubtful; see the notes after them."], "band_gap_eV": {"HSE06": 4.21, "DD-r²SCAN": 5.54, "HISS": 5.39, "r²SCAN": 3.02}, "level_above_valence_band_eV": {"HSE06": 3.86, "DD-r²SCAN": 4.46, "HISS": 4.4, "r²SCAN": 3.05}, "distance_between_the_minima_u½Å": {"HSE06": 1.83, "DD-r²SCAN": 1.83, "HISS": 1.84, "r²SCAN": 1.75}, "longest_move_of_an_atom_Å": {"HSE06": 0.14, "DD-r²SCAN": 0.14, "HISS": 0.14, "r²SCAN": 0.13}, "part_of_each_relaxation_energy_from_ions_beyond_the_cell_eV": 0.3, "states": [{"charge": 2, "net_spin_μB": 0, "relaxation_energy_eV": {"HSE06": 1.07, "DD-r²SCAN": 1.15, "HISS": 1.16, "r²SCAN": 0.94}, "phonon_energy_meV": {"HSE06": 45, "DD-r²SCAN": 47, "HISS": 47, "r²SCAN": 43}, "Huang_Rhys_factor": {"HSE06": 21.0, "DD-r²SCAN": 22.0, "HISS": 22.0, "r²SCAN": 19.0}}, {"charge": 1, "net_spin_μB": 1, "structure_in_HSE06": "One Ta lies on a 6-fold site of Ga, with 6 O at 1.97 to 2.14 Å.", "relaxation_is_a_rough_one_from_an_extended_curve_in": "HSE06 and r²SCAN", "relaxation_energy_eV": {"HSE06": 1.02, "DD-r²SCAN": 1.12, "HISS": 1.16, "r²SCAN": 0.8}, "phonon_energy_meV": {"HSE06": 44, "DD-r²SCAN": 46, "HISS": 47, "r²SCAN": 35}, "Huang_Rhys_factor": {"HSE06": 20.0, "DD-r²SCAN": 21.0, "HISS": 22.0, "r²SCAN": 18.0}}], "electron_capture": {"reaction": "Ta_Ga(+2) + e⁻ → Ta_Ga(+1)", "centre": "attractive", "energy_released_eV": {"HSE06": 0.35, "DD-r²SCAN": 1.08, "HISS": 0.99, "r²SCAN": -0.03}, "barrier_rests_on_an_extended_curve_in": "HSE06 and r²SCAN", "barrier_on_the_curves_eV": {"DD-r²SCAN": 0.0, "HISS": 0.01}, "Marcus's_barrier_eV": {"HSE06": 0.12, "DD-r²SCAN": 0.0, "HISS": 0.01, "r²SCAN": 0.23}, "absorbed_light_that_frees_the_carrier_eV": {"HSE06": 1.42, "DD-r²SCAN": 2.23, "HISS": 2.15, "r²SCAN": 0.91}, "doubts_on_the_cross_section": "An attractive centre often captures much faster through its hydrogen-like states. A value over 1.6e-13 cm² passes what s-wave scattering allows at 300 K, so it only shows that the capture is very fast.", "direct_multiphonon_cross_section_at_300_K_cm²": {"HSE06": 9.7e-15, "DD-r²SCAN": 7.2e-13, "HISS": 5e-13, "r²SCAN": 1.3e-16}, "its_range_among_the_hybrids_in_decades": 1.9, "in_HSE06": {"coupling_eV_per_u½Å": 0.11, "coupling_taken_at": "Ta_Ga(+1)", "Sommerfeld_factor_at_300_K": 15.0, "coefficient_at_300_K_cm³_per_s": 2.2e-07, "cross_section_cm²": {"150 K": 6.1e-15, "450 K": 1.4e-14}, "its_activation_energy_near_300_K_eV": 0.03}}, "hole_capture": {"reaction": "Ta_Ga(+1) + h⁺ → Ta_Ga(+2)", "centre": "repulsive", "energy_released_eV": {"HSE06": 3.86, "DD-r²SCAN": 4.46, "HISS": 4.4, "r²SCAN": 3.05}, "barrier_on_the_curves_eV": {"DD-r²SCAN": "over 2.5", "HISS": "over 2.5"}, "Marcus's_barrier_eV": {"HSE06": 1.9, "DD-r²SCAN": 2.44, "HISS": 2.25, "r²SCAN": 1.37}, "emitted_light_eV": {"HSE06": 2.79, "DD-r²SCAN": 3.31, "HISS": 3.24, "r²SCAN": 2.11}, "its_width_at_0_K_eV": {"HSE06": 0.56, "DD-r²SCAN": 0.58, "HISS": 0.59, "r²SCAN": 0.56}, "doubts_on_the_cross_section": "In HSE06 the capture releases over three times its relaxation energy, where one vibration gives far too little, and other routes usually take over. A point charge overstates the repulsion of so heavy or weakly screened a carrier.", "direct_multiphonon_cross_section_at_300_K_cm²": {"HSE06": "under 1e-24", "DD-r²SCAN": "under 1e-24", "HISS": "under 1e-24", "r²SCAN": "under 1e-24"}, "in_HSE06": {"coupling_eV_per_u½Å": 0.0091, "coupling_taken_at": "Ta_Ga(+1)", "Sommerfeld_factor_at_300_K": 1.4e-05}}, "agreement_between_methods": {"the_level_lies": {"in the gap's upper half": "HSE06, DD-r²SCAN and HISS", "outside the gap": "r²SCAN"}, "the_lower_barrier_on_the_curves_is": {"the electron's": "HSE06, DD-r²SCAN, HISS and r²SCAN"}, "the_electron's_capture_is": {"not inverted": "HSE06, DD-r²SCAN, HISS and r²SCAN"}, "the_hole's_capture_is": {"inverted": "HSE06, DD-r²SCAN, HISS and r²SCAN"}, "range_of_λ_among_the_hybrids_as_percent_of_its_mean": 11}, "atoms_in_HSE06": {"orbital_that_takes_the_carrier": "By Löwdin's projections at x = 0.5 and one k-point, which can make like atoms differ, it has 72% on Ta1 (mostly d), and 3% on the half of the atoms that is furthest from the defect.", "bonds_and_near_distances_that_change_most_Å_from_+2_to_+1": ["Ga1–O1 2.083 → 1.966", "Ga2–O5 2.197 → 2.080", "O2–Ga2 2.081 → 1.965", "Ga1–O6 2.188 → 2.079", "O1–Ta1 1.917 → 2.011", "O2–Ta1 1.917 → 2.012"], "columns": "atom | place at x = 0, in Å from the defect's middle | move to x = 1, in Å | moments at x = 0 and 1, in μB | Bader charges likewise", "nearest_atoms": ["Ta1 | 0.00 0.00 0.00 | -0.02 0.00 0.02 | 0.00 0.74 | 3.13 2.68", "O1 | 0.29 1.50 -1.16 | 0.01 0.11 0.02 | 0.00 0.03 | -1.30 -1.33", "O2 | 0.30 -1.50 -1.16 | 0.01 -0.11 0.02 | 0.00 0.03 | -1.30 -1.33", "O3 | -1.94 0.00 -0.29 | -0.02 0.00 -0.01 | 0.00 0.00 | -1.32 -1.33", "O4 | 1.90 0.00 0.65 | 0.00 0.00 0.03 | 0.00 0.00 | -1.35 -1.36", "O5 | -0.18 -1.46 1.45 | 0.01 -0.13 -0.01 | 0.00 0.03 | -1.35 -1.36", "O6 | -0.19 1.46 1.45 | 0.02 0.13 -0.01 | 0.00 0.03 | -1.35 -1.36", "Ga1 | -0.02 3.15 0.07 | 0.00 -0.02 -0.01 | 0.00 0.02 | 2.05 2.04", "Ga2 | -0.01 -3.15 0.07 | 0.00 0.02 -0.01 | 0.00 0.02 | 2.05 2.04"]}, "curves_in_HSE06": {"columns": "x | Q in u½Å | the cell's energy in eV above its own minimum, of Ta_Ga(+2) | of Ta_Ga(+1). Brackets mark a point that the curve leaves out, as one charge's electrons are changing their state there or before it, and a dash one that wasn't obtained.", "points": ["-1.75 | -3.19 | 2.612 | (3.016)", "-1.30 | -2.37 | 1.409 | (1.830)", "-0.86 | -1.57 | 0.607 | (1.041)", "-0.42 | -0.77 | 0.144 | (0.586)", "0.00 | 0.00 | 0.000 | (0.432)", "0.25 | 0.46 | 0.049 | (0.362)", "0.50 | 0.91 | 0.196 | 0.184", "0.75 | 1.37 | 0.437 | 0.047", "1.00 | 1.83 | 0.773 | 0.000", "1.43 | 2.62 | 1.571 | 0.146", "1.87 | 3.42 | 2.669 | 0.605", "2.32 | 4.24 | 4.078 | 1.406", "2.78 | 5.09 | 5.860 | 2.608"]}, "host_crystal": {"primitive_cell_Å": ["0.0000 3.0398 0.0000", "-1.3888 0.0000 5.6410", "6.1283 -1.5199 0.0022"], "supercell_matrix": [[-2, -2, -1], [-4, 1, 0], [1, -1, -2]], "nearest_image_Å": 12.6, "means_over_directions_in_r²SCAN": {"optical_permittivity": 3.78, "static_permittivity": 11.0, "mean_longitudinal_optical_phonon_meV": 80}, "masses_of_one_band_and_valley_in_HSE06": {"electron": {"density_of_states": 0.27, "harmonic_mean": 0.27}, "hole": {"density_of_states": 3.7, "harmonic_mean": 3.6}}}, "notes_on_the_results": {"notes_with_values_in_HSE06_unless_they_name_another_method": ["In r²SCAN the level lies outside the gap, so one of the two charges would give up its carrier to a band."]}, "run_times": ["HSE06 relaxation and search for lower electronic states in our DFT code, 3 runs (170 atoms): 22 to 33 s each on one H100.", "HSE06 in our DFT code: both charges' relaxations, the points of both curves, and the searches for lower electronic states (170 atoms): 206 s on one H100.", "HSE06 relaxation of the perfect supercell, and band edges in the primitive cell, in our DFT code (170 atoms): 19 s on one H200.", "HSE06 electron–phonon couplings with the band edges in our DFT code (170 atoms): 128 s on one H100.", "DD-r²SCAN in our DFT code: both charges' relaxations, the points of both curves, and the searches for lower electronic states (170 atoms): 268 s on one H100.", "DD-r²SCAN relaxation of the perfect supercell, and band edges in the primitive cell, in our DFT code (170 atoms): 17 s on one H200.", "HISS in our DFT code: both charges' relaxations, the points of both curves, and the searches for lower electronic states (170 atoms): 269 s on one H100.", "HISS relaxation of the perfect supercell, and band edges in the primitive cell, in our DFT code (170 atoms): 51 s on one H200.", "r²SCAN in our DFT code: both charges' relaxations, the points of both curves, and the searches for lower electronic states (170 atoms): 921 s on 32 vCPUs (AMD EPYC 9755).", "r²SCAN relaxation of the perfect supercell, and band edges in the primitive cell, in our DFT code (170 atoms): 20 s on 32 vCPUs (AMD EPYC)."]}